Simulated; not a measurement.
{"formula": "HfFeIn5", "space_group": "P4/mmm", "property": "relaxed structure and formation energy", "method": {"name": "r²SCAN", "program": "dft", "known_error": "On magnetic metals in our tests, it missed measured formation enthalpies by 0.08 eV per atom and volumes by 2% on average. Its competing phases and elements may have used any of our builds. Put on one zero, their energies agreed within 0.13 meV per atom in nine of ten, but about one magnetic run in fifty ended in another state."}, "notes": ["A learned potential took the relaxation's first steps, and DFT finished it. No distortion of lower symmetry was looked for, except any that an order of spins or orbitals brings, so the crystal may be unstable against one.", "The values with spin–orbit coupling rest on a further run, with no atom moved and the spins started along c. All the others leave it out.", "The hull is built from a list of measured and predicted phases of these elements, in the same method. Most of those were relaxed by a learned potential and then loosely by DFT, which in a few left the potential's cell as it was.", "In our tests the cohesive energies of 22 transition metals missed by 0.4 eV per atom on average, and a compound carries its elements' errors in proportion.", "The states at the Fermi level are averaged over about 0.1 eV.", "A label such as In1 counts that element's sites, in the structure's order.", "Our list of phases has no other structure of this formula, so none was compared.", "r²SCAN puts the magnetic metals Cr, Fe and Co too low in energy beside many of their compounds, so one that has been made can seem unstable, most of all where that element is among its competing phases. In our tests, the formation energies of CoSb, Co₂P, Zr₂Co, HfCo₂, FeGe, FeSi and Cr₃Si lay about 0.1 to 0.2 eV per atom above measured ones, but those of Pt's alloys with Cr or Fe (CrPt₃, FePt, FePt₃ and Fe₃Pt) lay about as far below.", "r²SCAN can give a metal moments that are too large, or that the real one lacks, and can choose the wrong order."], "values": {"formation_energy_eV_per_atom": -0.025, "energy_above_hull_meV_per_atom": 100, "cohesive_energy_eV_per_atom": 3.31, "band_gap_eV": 0.0, "states_at_fermi_level_per_eV_per_atom": 0.41, "unenhanced_sommerfeld_coefficient_mJ_per_K2_per_mol_of_atoms": 0.97, "density_g_per_cm3": 8.98, "volume_Å3_per_atom": 21.35, "magnetic_order": "antiferromagnetic", "kind_of_order_is_decided_in_this_method": true, "net_moment_μB_per_formula_unit": 0.0, "formation_energy_with_spin_orbit_eV_per_atom": -0.029, "band_gap_with_spin_orbit_eV": 0.0, "states_at_fermi_level_with_spin_orbit_per_eV_per_atom": 0.42, "dimensions_of_bonding": 3, "is_polar": false, "nearest_neighbours_Å": {"Fe–In": 2.7, "In–In": 2.99, "Hf–In": 3.14}, "neighbours": {"Hf": "12 In (8 at 3.14 and 4 at 3.18 Å) [cuboctahedron]", "Fe": "8 In at 2.70 Å [cube]", "In1": "8 In at 3.14 Å and 4 Hf at 3.18 Å [cuboctahedron]", "In2": "2 Fe at 2.70 Å (113° apart), 7 In (1 at 2.99, 2 at 3.14 and 4 at 3.18 Å) and 2 Hf at 3.14 Å"}, "shortest_distances_of_other_pairs_Å": {"Hf–Fe": 3.69}, "lowest_mixture_of_other_formulas": [{"formula": "Hf2In5", "space_group": "P4/mbm", "share_of_atoms": 0.5, "formation_energy_eV_per_atom": -0.251, "structure_is_from": "the Materials Project"}, {"formula": "In", "share_of_atoms": 0.357}, {"formula": "Fe", "share_of_atoms": 0.143}], "energy_above_that_mixture_meV_per_atom": 100}, "structure": {"cell": {"a": 4.501, "c": 7.375}, "sites": [["Hf", "1a", 0, 0, 0], ["Fe", "1b", 0, 0, 0.5], ["In", "1c", 0.5, 0.5, 0], ["In", "4i", 0, 0.5, 0.2971]], "relaxed_in": "r²SCAN", "before_relaxation": {"source": "a guess, made by putting other elements into a known structure and scaling its cell", "space_group": "P4/mmm", "cell": {"a": 4.439, "c": 7.267}, "sites": [["Hf", "1a", 0, 0, 0], ["Fe", "1b", 0, 0, 0.5], ["In", "1c", 0.5, 0.5, 0], ["In", "4i", 0, 0.5, 0.3074]]}}, "notes_on_the_results": {"notes": ["The formation energy is relative to hcp Hf, ferromagnetic bcc Fe and tetragonal In."]}, "run_times": {"relaxation_and_ground_state": ["The learned potential PET-OMat, first guess at the structure, which DFT may not use (7 atoms): 11 s on 4 vCPUs (AMD EPYC).", "r²SCAN single point, 13 runs: from 10 s (7 atoms, 64 k-points, spin-polarised) to 42 s (14 atoms, 144 k-points, spin-polarised, light settings) on 4 vCPUs (AMD EPYC), summing to 5.3 min.", "r²SCAN single point, 4 runs (14 atoms, spin-polarised): from 12 s (150 k-points, light settings) to 24 s (288 k-points) on 16 vCPUs (AMD EPYC), summing to 66 s.", "r²SCAN relaxation, 2 runs (spin-polarised, 5 steps): 11 s (7 atoms, 256 k-points) and 21 s (14 atoms, 147 k-points) on 16 vCPUs (AMD EPYC).", "r²SCAN single point with band energies (14 atoms, 288 k-points, bands at 99 k-points, spin-polarised): 37 s on 16 vCPUs (AMD EPYC).", "r²SCAN single point with density of states (14 atoms, 75 k-points, 600-point k-mesh for the density of states, spin-polarised): 20 s on 16 vCPUs (AMD EPYC).", "r²SCAN+SOC single point with density of states (14 atoms, 75 k-points, 600-point k-mesh for the density of states): 52 s on 16 vCPUs (AMD EPYC).", "Together these used 77 vCPU-minutes."]}}